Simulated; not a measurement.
{"film": "amorphous In–Ga–Zn oxide (In:Ga:Zn = 10:1:1)", "defect": "one added F", "method": "Plane-wave PAW DFT in our DFT code, at the one k-point (¼, ¼, ¼) and at the film's own fixed lattice. r²SCAN found the structures, with the middle of a smooth cutoff at 330 eV in the searches and then at 540 eV. HSE06, DD-PBE0 and HISS are single points at those structures, at 510 eV. DD-PBE0 has 1/ε∞ = 0.25 of exact exchange, by the film's calculated ε∞, and HISS is a double range-separated hybrid. An even number of electrons was relaxed without spin, and then tested for a lower magnetic state in r²SCAN, but not in the hybrids. \"HSE06, relaxed\" is no single point, but has each structure converged again in HSE06. At each charge DFT relaxed starting structures about the site. Where a first round of those gave a form of the wanted sort, with an even number of electrons, a learned potential proposed more. The lowest form of that sort was taken, which needn't be the lowest in the cell. Where hops were searched, it then settled, step by step, into any lower minimum that it reaches with its charge kept, either over less than 0.2 eV or, if that minimum is no hop away, by a way no higher than its lowest hop. The film wasn't annealed about it. Only the ion F⁻ was searched, between the film's atoms or in the place of an O that it pushes out. The first starts lay within about 3.5 Å of the chosen O, and were followed wherever they relaxed to. A formation energy has the Fermi level at the same method's conduction edge, counts F from ½F₂ at rest, and has Kumagai and Oba's correction for a charge's images. A site that has no such form, as one that traps nothing, has no value. Two sites that lead to one form count once. Each quantity is over the sites that have it in all the methods shown, if there are at least four, and a method that lacks over a fifth of its sites isn't shown. Any groups are by the metals about the defect's anion, or for a level or a filling about the O that was taken out.", "film's_making": "The film is modelled by 7 cubic, periodic and stoichiometric cells of 177 atoms, with no surface and no hydrogen of their own. A learned potential cooled each from a melt, at 30 K/ps from 1,900 to 700 K, at no pressure. Most compositions were cooled more slowly, but those like this one then tend to crystallise. 1 more of this film's cells was dropped for beginning to crystallise. r²SCAN relaxed the cells to zero pressure, though a cube keeps a shear stress of about 1 GPa, and aged them: it put a vacancy (neutral, and +2) or a proton at each O, or a hydride beside each metal atom, relaxed, undid that and relaxed again, and kept any form that was over 0.04 eV lower with no O–O or metal–metal bond. A wider search can still find lower ones. A sputtered or ALD film isn't made so, and its structure may differ.", "known_errors": {"levels": "At 30 sites of ten such defects in three compositions, r²SCAN's search was repeated with up to twice the starts and other random shakes. Of their 55 forms, 51 kept their energy within 0.05 eV. The other four differed by 0.3 to 0.5 eV (20 to 35% of r²SCAN's mean gap), two each way, so a search can miss a lower form. In cells four times as large, relaxed again in r²SCAN at the lower cutoff and with no new search, 55 formation energies moved by 0.13 eV, and 39 levels by 0.12 (root mean squares; both about 9% of that gap). Those of charged added O, of two holes and of two trapped electrons moved by up to 0.5. At the same structures, 16 r²SCAN levels differed in VASP by 0.04 eV, and 47 formation energies by 0.08 (root mean squares; 3 and 6% of that gap)."}, "lab_check": {"levels": "No energy or level of this defect in an amorphous film was compared with a measurement, so those and their trends with composition are unchecked. In crystals, the enthalpies of making ZnF₂ and GaF₃ from their metals' oxides and F₂, with O₂ given off, were compared with measured ones, at 298 K and with r²SCAN's harmonic modes. HSE06's were 2.5% off (0.05 eV for each F; a root mean square), within our bar of 0.2 eV, r²SCAN's and DD-PBE0's 3%, and HISS's 6%. HSE06's gap of amorphous InGaZnO₄ is 21% under measured ones, and DD-PBE0's and HISS's are 8 to 9% over."}, "density_g/cm³": 6.57, "sites": "14 in 7 cells, each an O that was chosen at random, apart from its cell's others", "of_which_had_their_hops_searched,_and_so_could_settle_lower": 12, "mean_gap_eV": {"r²SCAN": 1.03, "HSE06": 2.05, "DD-PBE0": 2.74, "HISS": 2.95, "HSE06, relaxed": 2.12}, "the formation energy at charge −1, in eV": {"sites": 11, "mean": {"r²SCAN": -2.89, "HSE06": -2.8, "DD-PBE0": -3.12, "HISS": -3.48, "HSE06, relaxed": -2.82}, "standard_deviation": {"r²SCAN": 0.3, "HSE06": 0.34, "DD-PBE0": 0.34, "HISS": 0.37, "HSE06, relaxed": 0.32}, "least": {"r²SCAN": -3.34, "HSE06": -3.44, "DD-PBE0": -3.75, "HISS": -4.21, "HSE06, relaxed": -3.39}, "most": {"r²SCAN": -2.39, "HSE06": -2.31, "DD-PBE0": -2.62, "HISS": -3.0, "HSE06, relaxed": -2.33}, "HSE06's_mean_by_the_metals": {"In2": "-2.95 at 3 sites", "In2Zn": "-2.78 at 3 sites", "In3": "-2.69 at 3 sites"}}}